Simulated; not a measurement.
{"formula": "TiO2", "space_group": "I4_1/amd", "property": "a dopant's or impurity's charge states, levels and formation energy", "of": {"defect": "Rh on Ti's site"}, "series": ["Guests on Ti's site in TiO2 (I4_1/amd)", "Rh on Ti's site in different crystals"], "results": {"r²SCAN": {"method": {"name": "r²SCAN supercell at one k-point, searched from several starting structures in PBEsol, corrected for its size, and set against HSE06's band edges, with the energies of the states that are stable or nearly so from a larger supercell of 144 atoms", "program": "VASP 6.6.1 for the supercells and the alignment of the band edges, and our DFT code for the host's permittivities, gap in HSE06 and competing phases, with our own scripts for the search, the relaxations and the size correction", "known_error": "As it's run here, against 33 measured levels of 4d and 5d metals on a site (21 in Si or Ge), this method was 0.18 eV off on average, or 14% of the gap (35% at worst), and mostly too high, where guessing mid-gap is 26% off. Any that it didn't find in the gap (5) count as at its edge. That passed our mark. The tests of the method as it's run here weren't blind: the calculation, and our rules for which values count, were refined after results on those cases had been seen, though nothing was fitted to them. Formation energies were checked only for 8 interstitial 3d metals in Si, and were 0.43 eV (16%) from measured ones on average, and mostly too low.", "formation_energies": "They are VASP's, all raised by 0.01 eV, which is our DFT code's difference from it on single points at a charge of 0, each with its own elements. That is because VASP's PAW files here are lighter. At a charge of +3 the shifted energy still lies about 0.11 eV above our DFT code's."}, "values": {"host_band_gap_in_HSE06_eV": 3.63, "stable_charges": [3, 2, 1, 0, -1], "transition_levels": [{"charges": "+3/+2", "above_valence_band_eV": 0.49, "below_conduction_band_eV": 3.14}, {"charges": "+2/+1", "above_valence_band_eV": 1.18, "below_conduction_band_eV": 2.46}, {"charges": "+1/0", "above_valence_band_eV": 1.57, "below_conduction_band_eV": 2.07}, {"charges": "0/-1", "above_valence_band_eV": 2.1, "below_conduction_band_eV": 1.54}], "formation_energy_with_fermi_level_at_valence_band_top_eV": {"+3": -1.82, "+2": -1.34, "+1": -0.16, "0": 1.41, "-1": 3.5}, "formation_energy_with_fermi_level_in_mid_gap_eV": 1.41, "growth_for_these_energies": {"favours_the_defect": "most", "chemical_potentials_from_elements_at_0_K_eV": {"Rh": -0.32, "Ti": -7.44}, "in_equilibrium_with": ["solid RhO₂ from the Materials Project"]}, "unpaired_electrons": {"+3": 2, "+2": 3, "+1": 2, "0": 1, "-1": 0}, "capture_of_a_carrier": {"charge_before": 1, "captures": "electron", "zero_phonon_line_eV": 2.07, "relaxation_energy_eV": 0.59, "mean_phonon_energy_meV": 82, "huang_rhys_factor": 7.2, "classical_barrier_to_nonradiative_capture_eV": 0.92, "emission_peak_if_radiative_eV": 1.47, "emission_width_at_300_K_eV": 0.54}}, "bader_charges": {"method": "Bader's partition of r²SCAN's density in our DFT code, on VASP's structures and spins, in units of e. They are usually much smaller than formal charges.", "by_the_cell's_charge": {"+3": {"guest": 2.08, "atom_that_it_replaces": 2.37, "nearest_neighbours": [{"element": "O", "count": 6, "mean_charge": -0.93, "in_the_perfect_crystal": -1.19}]}, "+2": {"guest": 2.05, "atom_that_it_replaces": 2.37, "nearest_neighbours": [{"element": "O", "count": 6, "mean_charge": -0.99, "in_the_perfect_crystal": -1.19}]}, "+1": {"guest": 1.92, "atom_that_it_replaces": 2.37, "nearest_neighbours": [{"element": "O", "count": 6, "mean_charge": -1.04, "in_the_perfect_crystal": -1.19}]}, "0": {"guest": 1.75, "atom_that_it_replaces": 2.37, "nearest_neighbours": [{"element": "O", "count": 6, "mean_charge": -1.08, "in_the_perfect_crystal": -1.19}]}, "−1": {"guest": 1.5, "atom_that_it_replaces": 2.37, "nearest_neighbours": [{"element": "O", "count": 6, "mean_charge": -1.1, "in_the_perfect_crystal": -1.19}]}}}, "second_code": {"method": "Our DFT code repeated the stable states in r²SCAN as single points on VASP's structures and spins, with its own PAW files and its own energies of the elements. It then searched each for a lower electronic state, with the spin free and the atoms held. The structures, the band edges, any change in a larger supercell and any hydrogen-like estimate are taken from the first calculation, so those aren't checked.", "levels_above_valence_band": {"(+3/+2)": {"VASP_eV": 0.49, "dft_eV": 0.54, "difference_as_percent_of_the_gap": 1.5}, "(+2/+1)": {"VASP_eV": 1.18, "dft_eV": 1.22, "difference_as_percent_of_the_gap": 1.1}, "(+1/0)": {"VASP_eV": 1.57, "dft_eV": 1.58, "difference_as_percent_of_the_gap": 0.4}, "(0/−1)": {"VASP_eV": 2.1, "dft_eV": 2.13, "difference_as_percent_of_the_gap": 1.0}}, "formation_energy_from_the_elements_in_mid_gap": {"VASP_eV": 8.52, "dft_eV": 8.53, "difference_as_percent": 0.1}, "search_by_charge": {"+3": "It found no state more than 0.05 eV lower.", "+2": "It found no state more than 0.05 eV lower.", "+1": "It found no state more than 0.05 eV lower.", "0": "It found no state more than 0.05 eV lower.", "−1": "It found no state more than 0.05 eV lower."}}, "g0w0": {"method": "Our DFT code ran G₀W₀ from r²SCAN, without spin–orbit coupling, on the host's own cell, with a k-mesh of 4×4×4, and on the defect's closed shells, with the supercell's 72 sites and one k-point. A closed shell's quasiparticle gives the level with the atoms held, and our own code corrects that for the cell's size, taking its charge as a point. VASP's energy of the relaxation that follows is added where an electron leaves, and subtracted where one arrives. A level that takes several electrons at once is the mean of its steps. These levels weren't converged in the cell's size or checked against measurements, and a d or f level can depend strongly on the functional from which G₀W₀ starts.", "host's_gap_eV": 3.52, "levels": {"(0/−1)": {"r²SCAN's_level_as_percent_of_HSE06's_gap": 58, "doubt": "Our DFT code warned of this quasiparticle, or it mixes several of r²SCAN's orbitals.", "G₀W₀'s_level_above_its_valence_band_eV": 1.96, "as_percent_of_its_gap": 56, "steps": [{"from_charge": -1, "to_charge": 0, "G₀W₀'s_level_with_the_atoms_held_eV": 1.26, "r²SCAN's_relaxation_energy_eV": 0.7}]}}}}, "HSE06": {"method": {"name": "HSE06 supercell at one k-point, with the atoms relaxed from where r²SCAN left them after a search in PBEsol, and corrected for its size, with r²SCAN's changes of energy in a larger supercell of 144 atoms", "program": "Our DFT code, after the semilocal runs in VASP 6.6.1, with our own scripts for the search, the relaxations and the size correction", "known_error": "As it's run here, against 33 measured levels of 4d and 5d metals on a site (21 in Si or Ge), this method was 0.12 eV off on average, or 10% of the gap (32% at worst), and mostly too high, where guessing mid-gap is 26% off. Any that it didn't find in the gap (6) count as at its edge. That passed our mark. The tests of the method as it's run here weren't blind: the calculation, and our rules for which values count, were refined after results on those cases had been seen, though nothing was fitted to them."}, "values": {"host_band_gap_eV": 3.67, "stable_charges": [3, 2, 1, 0, -1], "further_charges_may_be_stable": true, "transition_levels": [{"charges": "+3/+2", "above_valence_band_eV": 0.68, "below_conduction_band_eV": 2.99}, {"charges": "+2/+1", "above_valence_band_eV": 0.95, "below_conduction_band_eV": 2.72}, {"charges": "+1/0", "above_valence_band_eV": 1.35, "below_conduction_band_eV": 2.32}, {"charges": "0/-1", "above_valence_band_eV": 2.03, "below_conduction_band_eV": 1.64}], "capture_of_a_carrier": {"charge_before": -1, "captures": "hole", "zero_phonon_line_eV": 2.03, "relaxation_energy_eV": 0.86, "mean_phonon_energy_meV": 75, "huang_rhys_factor": 11.5, "classical_barrier_to_nonradiative_capture_eV": 0.4, "emission_peak_if_radiative_eV": 1.17, "emission_width_at_300_K_eV": 0.63}}}, "DD-RSH-CAM": {"method": {"name": "DD-RSH-CAM supercell at one k-point, with the atoms relaxed from where r²SCAN left them after a search in PBEsol, and corrected for its size, with r²SCAN's changes of energy in a larger supercell of 144 atoms", "program": "Our DFT code, after the semilocal runs in VASP 6.6.1, with our own scripts for the search, the relaxations and the size correction", "known_error": "As it's run here, against 31 measured levels of 4d and 5d metals on a site (21 in Si or Ge), this method was 0.17 eV off on average, or 13% of the gap (32% at worst), and mostly too high, where guessing mid-gap is 25% off. Any that it didn't find in the gap (6) count as at its edge. That passed our mark. It gave no value for 2 more. The tests of the method as it's run here weren't blind: the calculation, and our rules for which values count, were refined after results on those cases had been seen, though nothing was fitted to them."}, "values": {"host_band_gap_eV": 4.66, "stable_charges": [3, 1, 0, -1], "further_charges_may_be_stable": true, "transition_levels": [{"charges": "+3/+1", "above_valence_band_eV": 1.59, "below_conduction_band_eV": 3.07}, {"charges": "+1/0", "above_valence_band_eV": 1.62, "below_conduction_band_eV": 3.04}, {"charges": "0/-1", "above_valence_band_eV": 2.39, "below_conduction_band_eV": 2.27}], "capture_of_a_carrier": {"charge_before": -1, "captures": "hole", "zero_phonon_line_eV": 2.39, "relaxation_energy_eV": 0.91, "mean_phonon_energy_meV": 78, "huang_rhys_factor": 11.7, "classical_barrier_to_nonradiative_capture_eV": 0.6, "emission_peak_if_radiative_eV": 1.47, "emission_width_at_300_K_eV": 0.66}}}}, "agreement": "The functionals r²SCAN, HSE06 and DD-RSH-CAM agree that this defect can turn positive (a donor level) or negative (an acceptor level), but not on its charges: in r²SCAN and HSE06 it is stable at a charge of +3, +2, +1, 0 and −1; in DD-RSH-CAM at +3, +1, 0 and −1. A level counts here however deep it is, and needn't dope the crystal. Further charges may be stable in HSE06 and DD-RSH-CAM. Of the levels that can be compared, (+1/0) differs most: r²SCAN, HSE06 and DD-RSH-CAM put it 43%, 37% and 35% of the way up their gaps, and differ by 8% of the gap. These results aren't independent: the hybrids start from r²SCAN's structures and spins, or from each other's, and try no other charge, and r²SCAN takes HSE06's band edges. At a charge of +3 their spins differ, with a net moment of 2 μB in r²SCAN, 4 μB in HSE06 and 4 μB in DD-RSH-CAM.", "formation_energy_from_the_elements_in_mid_gap": {"about": "The guest comes from its element at 0 K, and any atom that it replaces returns to its own, so no compound limits their chemical potentials. The Fermi level is in the middle of HSE06's gap, and each method has its own lowest charge there. The elements have r²SCAN's structures and magnetic orders in each method, but for weak moments and moves worth under 0.05 eV, and any change that r²SCAN found in a larger supercell is added in each. Unless it's noted otherwise, the r²SCAN and rev-vdW-DF2 values are VASP's, shifted by our DFT code's difference from it on single points in r²SCAN. The HSE06 value comes from the same code and supercells as its levels, with no dispersion forces. The rev-vdW-DF2 value comes from single points in VASP on r²SCAN's structures and spins, at each charge within 0.5 eV of the lowest in r²SCAN. HSE06's and rev-vdW-DF2's formation energies haven't been checked against measurements. HSE06's value rests on elemental Rh and Ti, and a hybrid is poorly suited to a metal with partly filled d bands.", "r²SCAN": {"program": "VASP, shifted towards our DFT code", "charge": 0, "energy_eV": 8.53}, "HSE06": {"program": "our DFT code", "charge": 0, "energy_eV": 8.38, "by_charge_with_fermi_level_at_valence_band_top_eV": {"+3": 5.4, "+2": 6.08, "+1": 7.03, "0": 8.38, "−1": 10.41}}, "rev-vdW-DF2": {"program": "VASP, shifted towards our DFT code", "charge": 0, "energy_eV": 8.35}, "agreement": {"on_the_sign": "they agree", "spread_eV": 0.18, "spread_as_percent_of_the_mean_size": 2}}, "explaining_quantities": {"about": "These are for the first supercell, and the charges that came out stable, except those whose energy is only an estimate. Each functional relaxes from the last one's structure, and stops once it's predicted to gain under 8 meV more (16 in r²SCAN, after its first step), so distances may be a few hundredths of an Å off its own minimum, or still the last one's. One k-point can split bonds that should be equal, by as much as 6% for a soft centre in a narrow gap, and so a splitting of that size doesn't show a real distortion. A guest's move off its site may be false too. Orbitals are Kohn–Sham ones at the supercell's one k-point, which misses the band edges, and count from that functional's own valence-band top with no correction for the cell's charge, so they aren't transition levels. The nearest atoms needn't all be bonded.", "host_band_edges_on_r²SCAN's_structure_with_the_mean_potentials_aligned": {"r²SCAN": {"valence_band_top_eV": 0.0, "conduction_band_bottom_eV": 2.51}, "HSE06": {"valence_band_top_eV": -0.63, "conduction_band_bottom_eV": 3.0}}, "host_static_permittivity_in_r²SCAN_principal_values": [27.2, 58.1, 58.1], "r²SCAN": {"moments_and_shares": "within VASP's atomic spheres", "nearest_atoms_of_the_replaced_atom_Å": {"O": [1.93, 1.93, 1.93, 1.93, 1.99, 1.99]}, "by_charge": {"+3": {"no_atom_moved_in_this_functional": true, "nearest_atoms_Å": {"O": [1.88, 1.89, 1.89, 1.9, 1.92, 1.92]}, "guest_off_its_site_Å": 0.01, "largest_move_of_a_host_atom_Å": 0.11, "the_cell's_moment_μB": 2, "moment_on_the_guest_μB": 0.89, "highest_filled_orbital": {"eV": -0.13, "percent_on_the_guest": 2}, "lowest_empty_orbital": {"eV": 0.1, "percent_on_the_guest": 33}}, "+2": {"no_atom_moved_in_this_functional": true, "nearest_atoms_Å": {"O": [1.91, 1.92, 1.92, 1.92, 1.92, 1.92]}, "guest_off_its_site_Å": 0.0, "largest_move_of_a_host_atom_Å": 0.08, "the_cell's_moment_μB": 3, "moment_on_the_guest_μB": 1.4, "highest_filled_orbital": {"eV": -0.06, "percent_on_the_guest": 1}, "lowest_empty_orbital": {"eV": 0.84, "percent_on_the_guest": 48}}, "+1": {"nearest_atoms_Å": {"O": [1.89, 1.9, 1.91, 1.96, 1.96, 2.04]}, "guest_off_its_site_Å": 0.05, "largest_move_of_a_host_atom_Å": 0.1, "the_cell's_moment_μB": 2, "moment_on_the_guest_μB": 1.09, "highest_filled_orbital": {"eV": 0.5, "percent_on_the_guest": 54}, "lowest_empty_orbital": {"eV": 1.12, "percent_on_the_guest": 54}}, "0": {"nearest_atoms_Å": {"O": [1.9, 1.96, 1.96, 1.99, 1.99, 2.04]}, "guest_off_its_site_Å": 0.06, "largest_move_of_a_host_atom_Å": 0.09, "the_cell's_moment_μB": 1, "moment_on_the_guest_μB": 0.64, "highest_filled_orbital": {"eV": 0.87, "percent_on_the_guest": 57}, "lowest_empty_orbital": {"eV": 1.57, "percent_on_the_guest": 61}}, "-1": {"nearest_atoms_Å": {"O": [2.0, 2.0, 2.0, 2.0, 2.03, 2.03]}, "guest_off_its_site_Å": 0.0, "largest_move_of_a_host_atom_Å": 0.08, "the_cell's_moment_μB": 0, "highest_filled_orbital": {"eV": 1.31, "percent_on_the_guest": 68}, "lowest_empty_orbital": {"eV": 2.97, "percent_on_the_guest": 0}}}}, "HSE06": {"moments_and_shares": "Hirshfeld's and Voronoi's, in our DFT code", "nearest_atoms_of_the_replaced_atom_Å": {"O": [1.94, 1.94, 1.93, 1.93, 1.98, 1.98]}, "by_charge": {"+3": {"nearest_atoms_Å": {"O": [1.87, 1.88, 1.89, 1.92, 1.94, 1.96]}, "guest_off_its_site_Å": 0.03, "largest_move_of_a_host_atom_Å": 0.23, "the_cell's_moment_μB": 4, "moment_on_the_guest_μB": 1.12, "highest_filled_orbital": {"eV": -0.1, "percent_on_the_guest": 6}, "lowest_empty_orbital": {"eV": 1.89, "percent_on_the_guest": 2}}, "+2": {"nearest_atoms_Å": {"O": [1.88, 1.88, 1.91, 1.92, 1.92, 1.92]}, "guest_off_its_site_Å": 0.0, "largest_move_of_a_host_atom_Å": 0.11, "the_cell's_moment_μB": 3, "moment_on_the_guest_μB": 1.34, "highest_filled_orbital": {"eV": 0.02, "percent_on_the_guest": 0}, "lowest_empty_orbital": {"eV": 1.87, "percent_on_the_guest": 43}}, "+1": {"nearest_atoms_Å": {"O": [1.87, 1.89, 1.89, 1.95, 1.96, 2.02]}, "guest_off_its_site_Å": 0.05, "largest_move_of_a_host_atom_Å": 0.1, "the_cell's_moment_μB": 2, "moment_on_the_guest_μB": 1.1, "highest_filled_orbital": {"eV": 0.3, "percent_on_the_guest": 36}, "lowest_empty_orbital": {"eV": 2.21, "percent_on_the_guest": 48}}, "0": {"nearest_atoms_Å": {"O": [1.88, 1.95, 1.96, 1.99, 2.0, 2.03]}, "guest_off_its_site_Å": 0.05, "largest_move_of_a_host_atom_Å": 0.09, "the_cell's_moment_μB": 1, "moment_on_the_guest_μB": 0.64, "highest_filled_orbital": {"eV": 0.66, "percent_on_the_guest": 43}, "lowest_empty_orbital": {"eV": 2.89, "percent_on_the_guest": 55}}, "-1": {"nearest_atoms_Å": {"O": [2.0, 2.0, 2.01, 2.01, 2.02, 2.02]}, "guest_off_its_site_Å": 0.01, "largest_move_of_a_host_atom_Å": 0.08, "the_cell's_moment_μB": 0, "highest_filled_orbital": {"eV": 1.08, "percent_on_the_guest": 57}, "lowest_empty_orbital": {"eV": 4.16, "percent_on_the_guest": 0}}}}, "DD-RSH-CAM": {"moments_and_shares": "Hirshfeld's and Voronoi's, in our DFT code", "nearest_atoms_of_the_replaced_atom_Å": {"O": [1.94, 1.94, 1.94, 1.94, 1.96, 1.96]}, "by_charge": {"+3": {"nearest_atoms_Å": {"O": [1.89, 1.9, 1.92, 1.93, 1.98, 1.98]}, "guest_off_its_site_Å": 0.03, "largest_move_of_a_host_atom_Å": 0.24, "the_cell's_moment_μB": 4, "moment_on_the_guest_μB": 0.67, "highest_filled_orbital": {"eV": 0.0, "percent_on_the_guest": 19}, "lowest_empty_orbital": {"eV": 3.42, "percent_on_the_guest": 15}}, "+1": {"nearest_atoms_Å": {"O": [1.86, 1.88, 1.9, 1.96, 1.96, 2.03]}, "guest_off_its_site_Å": 0.06, "largest_move_of_a_host_atom_Å": 0.11, "the_cell's_moment_μB": 2, "moment_on_the_guest_μB": 1.15, "highest_filled_orbital": {"eV": 0.11, "percent_on_the_guest": 22}, "lowest_empty_orbital": {"eV": 2.98, "percent_on_the_guest": 50}}, "0": {"nearest_atoms_Å": {"O": [1.86, 1.96, 1.96, 2.0, 2.0, 2.03]}, "guest_off_its_site_Å": 0.06, "largest_move_of_a_host_atom_Å": 0.09, "the_cell's_moment_μB": 1, "moment_on_the_guest_μB": 0.67, "highest_filled_orbital": {"eV": 0.46, "percent_on_the_guest": 38}, "lowest_empty_orbital": {"eV": 3.84, "percent_on_the_guest": 57}}, "-1": {"nearest_atoms_Å": {"O": [2.01, 2.01, 2.01, 2.01, 2.02, 2.02]}, "guest_off_its_site_Å": 0.0, "largest_move_of_a_host_atom_Å": 0.08, "the_cell's_moment_μB": 0, "highest_filled_orbital": {"eV": 0.87, "percent_on_the_guest": 52}, "lowest_empty_orbital": {"eV": 5.15, "percent_on_the_guest": 0}}}}}, "structure": {"host": {"relaxed_in": "r²SCAN", "relaxed_by": "our DFT code", "origin_choice": 2, "cell": {"a": 3.778, "c": 9.58}, "sites": [["Ti", "4a", 0, 0.75, 0.125], ["O", "8e", 0, 0.25, 0.0823]], "starting_structure": "a measured one from the Crystallography Open Database"}, "defect_in_r²SCAN": {"supercell_vectors_Å": [[0.0, 0.0, 9.58], [-7.555, 7.555, 0.0], [-9.444, -1.889, 4.79]], "the_16_nearest_atoms_from_the_guest_by_charge_Å": {"+3": [["O", -1.85, 0.01, 0.33], ["O", 0.01, -1.85, -0.34], ["O", 1.86, 0.0, 0.34], ["O", 0.01, 1.87, -0.35], ["O", 0.01, 0.0, -1.92], ["O", 0.0, 0.0, 1.92], ["Ti", -0.01, 1.97, -2.43], ["Ti", -1.96, 0.02, 2.44], ["Ti", 0.02, -1.96, -2.44], ["Ti", 1.97, -0.01, 2.44], ["O", -1.83, -1.88, 2.79], ["O", -1.88, 1.85, -2.79], ["O", -1.88, -1.85, -2.79], ["O", -1.84, 1.89, 2.79], ["O", 1.86, -1.89, 2.79], ["O", 1.86, 1.89, 2.79]], "+2": [["O", -1.88, -0.01, 0.36], ["O", 0.01, -0.01, -1.92], ["O", 1.88, -0.01, 0.36], ["O", 0.0, 1.88, -0.37], ["O", 0.0, -0.01, 1.92], ["O", 0.01, -1.89, -0.37], ["Ti", -0.01, 1.96, -2.42], ["Ti", -1.96, 0.01, 2.42], ["Ti", 1.97, -0.02, 2.42], ["Ti", 0.02, -1.97, -2.41], ["Ti", 0.0, 3.83, 0.05], ["Ti", 0.01, -3.84, 0.05], ["Ti", -3.84, 0.0, -0.04], ["O", -1.85, 1.88, 2.79], ["Ti", 3.84, -0.01, -0.04], ["O", -1.88, 1.84, -2.8]], "+1": [["O", -0.01, 1.86, -0.38], ["O", 0.0, -1.86, -0.39], ["O", 0.0, -0.01, 1.91], ["O", 1.93, 0.0, 0.34], ["O", -1.93, 0.0, 0.34], ["O", 0.0, 0.0, -2.04], ["Ti", 1.98, -0.01, 2.36], ["Ti", -1.99, -0.01, 2.36], ["Ti", -0.02, 1.87, -2.46], ["Ti", 0.01, -1.88, -2.45], ["O", -1.87, 1.87, 2.74], ["Ti", 0.0, 3.81, -0.01], ["Ti", 0.0, -3.82, -0.01], ["Ti", -3.81, 0.0, -0.09], ["Ti", 3.82, 0.0, -0.09], ["O", 1.88, -1.89, 2.74]], "0": [["O", 0.0, 0.0, 1.9], ["O", 0.0, 1.91, -0.43], ["O", 0.0, -1.91, -0.43], ["O", 1.96, 0.01, 0.35], ["O", -1.96, 0.0, 0.34], ["O", 0.0, 0.0, -2.04], ["Ti", 1.97, 0.0, 2.33], ["Ti", -1.97, 0.0, 2.33], ["Ti", -0.01, 1.88, -2.44], ["Ti", 0.01, -1.88, -2.44], ["Ti", 0.0, -3.78, -0.04], ["Ti", 0.0, 3.78, -0.04], ["Ti", 3.79, 0.0, -0.1], ["Ti", -3.79, 0.0, -0.1], ["O", -1.87, 1.88, 2.74], ["O", 1.88, -1.88, 2.74]], "-1": [["O", 0.0, 1.96, -0.38], ["O", 1.96, 0.01, 0.38], ["O", 0.0, -1.96, -0.39], ["O", -1.96, 0.0, 0.39], ["O", 0.0, 0.0, -2.03], ["O", 0.0, 0.0, 2.03], ["Ti", 1.89, 0.0, 2.37], ["Ti", -1.89, 0.0, 2.36], ["Ti", 0.0, 1.88, -2.37], ["Ti", 0.0, -1.9, -2.37], ["Ti", 0.0, 3.78, 0.01], ["Ti", -0.01, -3.78, 0.02], ["Ti", 3.78, 0.01, -0.02], ["Ti", -3.78, 0.0, -0.02], ["O", -1.91, -1.88, 2.79], ["O", 1.89, 1.9, -2.8]]}}}, "notes": {"on all the methods": ["Charges from +3 to −3 were calculated, in a supercell of 72 atoms whose images lie 9.6 Å apart. There, at one mean-value k-point, away from Γ, VASP relaxed 54 defect structures with PBEsol, and then, with r²SCAN, the best at each charge that the defect held. A relaxation stops, often at its first step in the second functional, once it is predicted to gain under 4 meV more in the first or 8 meV in the second (16 after its first step), and that gain is counted. One that runs out of steps may have up to 50 meV left. The size correction (after Kumagai and Oba) uses a static permittivity of 27 to 58 by axis. Of the structures in PBEsol, 28 began from random distortions, at charges of +3, +2, +1, 0 and −1. Where PBEsol left other forms near the best there, the lowest few were relaxed in r²SCAN too. That stage found no clearly lower state that is counted.", "Only the nearest neighbours are listed, so longer bonds may be left out.", "Every value leaves out spin–orbit coupling, which in r²SCAN hardly changes the host's gap.", "The host was relaxed with its symmetry kept. On a coarser k-mesh that both codes took, VASP's gap with the supercell's PAW files differs from our DFT code's in HSE06 by −0.082 eV (−2.3%), and in DD-RSH-CAM by −0.095 eV (−2.1%). The conduction-band bottom is set by our DFT code's gap, so depths below it from VASP's cells would change by as much against VASP's own.", "DD-RSH-CAM's share of exact exchange comes from the electronic permittivity in r²SCAN, and wasn't made self-consistent. Fitted to the screening in the random-phase approximation on r²SCAN's bands, its inverse range is 1.39 Å⁻¹.", "The search can still miss a lower structure. In 91 settled defects of a random sample, twelve further random starting structures at each charge that they held lowered the least energy at some Fermi level by over 0.1 eV in 11, in r²SCAN's first supercell. The median of those falls was 0.4 eV (17% of the gap), and the largest 1.9 eV. Counting unstable charges too, 27 of 424 states fell by over 0.1 eV. This record's values include no such further random structures.", "To scale any error here, 0.1 eV is 2.8% of this crystal's gap in HSE06. The tests and other runs of ours that the methods' notes cite mostly used earlier builds of the programs."], "on r²SCAN": ["Aligned by the mean electrostatic potential, HSE06's valence-band top lies 0.63 eV below r²SCAN's, and its conduction-band bottom 0.49 eV above r²SCAN's, whose gap is 2.51 eV with the supercell's settings. Unless it is said below, a deep level stays put while those edges move, so its depth changes by that edge's shift.", "With r²SCAN, VASP also relaxed the states that are stable or nearly so in a larger supercell, of 144 atoms whose images lie 12.2 Å apart, and corrected them likewise. That changed their energies by +0.05 eV at +3, +0.04 eV at +2, +0.02 eV at +1, 0.00 eV at 0 and 0.00 eV at −1. The results include those changes, while the structures and the relaxation that follows a capture are the first cell's. Any other charge takes the change of the nearest one that was repeated. Counting from the valence-band top, the first cell alone gave (+3/+2) at 0.50 eV; (+2/+1) at 1.19 eV; (+1/0) at 1.59 eV; (0/−1) at 2.09 eV.", "At a charge of −1, it has 6 O at 2.00 to 2.03 Å, where Ti had 6 O at 1.93 to 1.99 Å. At a charge of 0, with one unpaired electron and 62% of the atoms' spin on one Rh, it has 6 O at 1.90 to 2.04 Å, where Ti had 6 O at 1.93 to 1.99 Å. At a charge of +1, with two unpaired electrons and 56% of the atoms' spin on one Rh, it has 6 O at 1.89 to 2.04 Å, where Ti had 6 O at 1.93 to 1.99 Å. At a charge of +2, with three unpaired electrons and 49% of the atoms' spin on one Rh, it has 6 O at 1.92 Å, where Ti had 6 O at 1.93 to 1.99 Å. At a charge of +3, with two unpaired electrons and 43% of the atoms' spin on one Rh, it has 6 O at 1.88 to 1.92 Å, where Ti had 6 O at 1.93 to 1.99 Å.", "At a charge of +1 the defect can capture an electron from the conduction-band bottom, which frees 2.07 eV. The atoms then move, by 0.9 amu^½ Å in mass-weighted distance, and give 0.59 eV to phonons, so the emission peaks at 1.47 eV. Of that relaxation, 0.27 eV is the correction for the cell's size, mostly for the ions' polarisation beyond it. The motion and its forces are only those within the cell. By the forces that set off that motion, the phonons' mean energy is 82 meV, and so the Huang–Rhys factor is 7.2. That makes the band 0.52 eV wide at half its height in the cold, and 0.54 eV at 300 K. The two states' parabolas cross 0.92 eV up, which is the classical barrier to capture without light. Any error in HSE06's gap passes into these energies. Stiff modes rule the phonons' mean energy, so the Huang–Rhys factor is a lower bound. This isn't the light of a transition within Rh's own d or f shells, which wasn't calculated. In our tests of an earlier version of this method in GaN, emission peaks were 0.15 to 0.9 eV too low, or 4 to 26% of its gap.", "Where Rh has a partly filled d or f shell, its levels are less sure, since r²SCAN misplaces such a shell.", "O₂ is taken as no richer than at 1000 K and 1 bar, and all else is at 0 K. With the Fermi level less than 0.67 eV above the valence-band top, or less than 0.13 eV below the conduction-band bottom, its energy is below zero, so it would form until it had pushed the Fermi level back.", "The level (+3/+2) lies inside r²SCAN's own valence band, and would leave the gap if it moved with that edge to HSE06's. By this method, the last hole at a charge of +3 is bound hardly more deeply, if at all, than one that traps itself in the perfect crystal, which gains 0.35 eV with its self-interaction avoided. So it may belong or pass to the host, and that charge may not be stable. In such a compound of Ti, HSE06's gap may be too wide as well as too narrow, and the levels' depths err with it. The edges' error also passes into the formation energies of charged states, and of those with a shallow or localised carrier.", "The chemical potentials rest on energies at 0 K in r²SCAN, by our DFT code, of the elements, the host and any competing phases, each relaxed within its symmetry and searched for lower magnetic states in small cells. Those phases were picked from lists of known and predicted crystals by earlier calculations and learned potentials' estimates, so one may have been missed. Unmeasured cells that seem to be only the host with a little of the guest weren't counted.", "The formation energy depends only on the difference between the two chemical potentials, and other pairs may give the same."], "on HSE06": ["Our DFT code then relaxed the perfect cell and five of the defect's structures in HSE06, on the same lattice. The perfect cell's atoms moved by up to 0.01 Å, which gained 0.06 eV, and the defect's structures were given the same moves beforehand. The valence-band top and the gap of 3.67 eV are HSE06's by our DFT code for the crystal's own cell, whose atoms were relaxed likewise, but on a k-mesh and with its symmetry kept. That widened the gap by 0.04 eV.", "At each structure's end our DFT code searched for a lower electronic state, with the net spin free. The atoms were held in that search, so it can miss a state that is lower only once they have moved. At a charge of +3 the state that counts is that search's, with four unpaired electrons, and lies 0.09 eV below the state with two unpaired electrons from which the search began, which is part of its gain on relaxing.", "With r²SCAN, VASP also relaxed the states that are stable or nearly so in a larger supercell, of 144 atoms whose images lie 12.2 Å apart, and corrected them likewise. That changed their energies by +0.05 eV at +3, +0.04 eV at +2, +0.02 eV at +1, 0.00 eV at 0 and 0.00 eV at −1. HSE06 wasn't run in that cell, and its energies at those charges are given the same changes. Any other charge takes the change of the nearest one that was repeated.", "As the Fermi level rises through the gap, the defect's charge goes from +3 to +2, then +1, then 0, then −1. (+3/+2) lies 0.68 eV above the valence-band top and 2.99 eV below the conduction-band bottom. (+2/+1) lies 0.95 eV above the valence-band top and 2.72 eV below the conduction-band bottom. (+1/0) lies 1.35 eV above the valence-band top and 2.32 eV below the conduction-band bottom. (0/−1) lies 2.03 eV above the valence-band top and 1.64 eV below the conduction-band bottom.", "Counting from the valence-band top, the study from r²SCAN's energies, in HSE06's gap of 3.63 eV on r²SCAN's structure, has (+3/+2) at 0.49 eV; (+2/+1) at 1.18 eV; (+1/0) at 1.57 eV; (0/−1) at 2.10 eV.", "At a charge of −1, it has 6 O at 2.01 Å, where Ti had 6 O at 1.94 to 1.97 Å. At a charge of 0, with one unpaired electron and 62% of the atoms' spin on one Rh, it has 6 O at 1.88 to 2.03 Å, where Ti had 6 O at 1.94 to 1.97 Å. At a charge of +1, with two unpaired electrons and 55% of the atoms' spin on one Rh, it has 6 O at 1.87 to 2.02 Å, where Ti had 6 O at 1.94 to 1.97 Å. At a charge of +2, with three unpaired electrons and 45% of the atoms' spin on one Rh, it has 6 O at 1.88 to 1.92 Å, where Ti had 6 O at 1.94 to 1.97 Å. At a charge of +3, with four unpaired electrons and 89% of the atoms' spin on one Rh and four O, it has 6 O at 1.87 to 1.96 Å, where Ti had 6 O at 1.94 to 1.97 Å.", "The defect's own relaxation in HSE06 gained 0.55 eV at +3, 0.06 eV at +2, 0.04 eV at +1, 0.01 eV at 0 and 0.01 eV at −1.", "At a charge of −1 the defect can capture a hole from the valence-band top, which frees 2.03 eV. The atoms then move, by 1.3 amu^½ Å in mass-weighted distance, and give 0.86 eV to phonons, so the emission peaks at 1.17 eV. Of that relaxation, 0.29 eV is the correction for the cell's size, mostly for the ions' polarisation beyond it. The motion and its forces are only those within the cell. By the forces that set off that motion, the phonons' mean energy is 75 meV, and so the Huang–Rhys factor is 11. That makes the band 0.60 eV wide at half its height in the cold, and 0.63 eV at 300 K. The two states' parabolas cross 0.40 eV up, which is the classical barrier to capture without light. Any error in HSE06's gap passes into these energies. Stiff modes rule the phonons' mean energy, so the Huang–Rhys factor is a lower bound. This isn't the light of a transition within Rh's own d or f shells, which wasn't calculated. This hybrid's light, as it's calculated here, wasn't checked against measurement.", "Where Rh has a partly filled d or f shell, its levels are less sure, since its starting structures and spins come from semilocal functionals, and a hybrid too can misplace such a shell.", "In the study in r²SCAN, the last hole at a charge of +3 is bound hardly more deeply, if at all, than one that traps itself in the perfect crystal, which gains 0.35 eV with its self-interaction avoided. So it may belong or pass to the host, and that charge may not be stable. In such a compound of Ti, HSE06's gap may be too wide as well as too narrow, and the levels' depths err with it.", "The search can miss holes that are trapped on separate anions, and the hybrid was given a further start for them only where its notes say so, on one choice of atoms. So a state with several holes may lie lower than any here, by some tenths of an eV or more, which would move or add levels on the valence band's side.", "No charge more positive than +3 was calculated, though it may reach one, so a level may be missing, and the formation energy too high."], "on DD-RSH-CAM": ["Our DFT code then relaxed the perfect cell and five of the defect's structures in DD-RSH-CAM, on the same lattice. The perfect cell's atoms moved by up to 0.02 Å, which gained 0.19 eV, and the defect's structures were given the same moves beforehand. The valence-band top and the gap of 4.66 eV are DD-RSH-CAM's by our DFT code for the crystal's own cell, whose atoms were relaxed likewise, but on a k-mesh and with its symmetry kept. That widened the gap by 0.09 eV. DD-RSH-CAM's share of exact exchange falls from 100% at short range to 17% at long range, which is the inverse of the crystal's electronic permittivity, and is half way between at 0.3 Å. Where a band edge is made of d levels whose shell isn't full, DD-RSH-CAM's gap can be far too wide: by 1 to 3 eV in the monoxides from MnO to NiO (Liu et al., 2020, J. Phys.: Condens. Matter 32, 015502). In our tests it is 0.7 eV too wide in TiO₂, whose shell is empty, and in LiCoO₂, whose cobalt has no moment, it is 6.5 eV where HSE06 gives 4.2.", "At each structure's end our DFT code searched for a lower electronic state, with the net spin free. The atoms were held in that search, so it can miss a state that is lower only once they have moved. At a charge of +3 the state that counts is that search's, with four unpaired electrons, and lies 0.11 eV below the state with two unpaired electrons from which the search began, which is part of its gain on relaxing.", "With r²SCAN, VASP also relaxed the states that are stable or nearly so in a larger supercell, of 144 atoms whose images lie 12.2 Å apart, and corrected them likewise. That changed their energies by +0.05 eV at +3, +0.04 eV at +2, +0.02 eV at +1, 0.00 eV at 0 and 0.00 eV at −1. DD-RSH-CAM wasn't run in that cell, and its energies at those charges are given the same changes. Any other charge takes the change of the nearest one that was repeated.", "As the Fermi level rises through the gap, the defect's charge goes from +3 to +1, then 0, then −1. (+3/+1) lies 1.59 eV above the valence-band top and 3.07 eV below the conduction-band bottom. It takes more than one electron at once (negative U), and there the charge +2 lies 0.13 eV higher. (+1/0) lies 1.62 eV above the valence-band top and 3.04 eV below the conduction-band bottom. (0/−1) lies 2.39 eV above the valence-band top and 2.27 eV below the conduction-band bottom.", "Counting from the valence-band top, the study from r²SCAN's energies, in HSE06's gap of 3.6 eV, has (+3/+2) at 0.49 eV; (+2/+1) at 1.18 eV; (+1/0) at 1.57 eV; (0/−1) at 2.10 eV. That puts (+3/+2) 3.14 eV, (+2/+1) 2.46 eV, (+1/0) 2.07 eV and (0/−1) 1.53 eV below HSE06's conduction-band bottom.", "At a charge of −1, it has 6 O at 2.02 Å, where Ti had 6 O at 1.94 to 1.96 Å. At a charge of 0, with one unpaired electron and 62% of the atoms' spin on one Rh, it has 6 O at 1.86 to 2.03 Å, where Ti had 6 O at 1.94 to 1.96 Å. At a charge of +1, with two unpaired electrons and 55% of the atoms' spin on one Rh, it has 6 O at 1.86 to 2.03 Å, where Ti had 6 O at 1.94 to 1.96 Å. At a charge of +3, with four unpaired electrons and 92% of the atoms' spin on four O and one Rh, it has 6 O at 1.89 to 1.98 Å, where Ti had 6 O at 1.94 to 1.96 Å.", "The defect's own relaxation in DD-RSH-CAM gained 1.24 eV at +3, 0.28 eV at +2, 0.05 eV at +1, 0.02 eV at 0 and 0.03 eV at −1.", "At a charge of −1 the defect can capture a hole from the valence-band top, which frees 2.39 eV. The atoms then move, by 1.4 amu^½ Å in mass-weighted distance, and give 0.91 eV to phonons, so the emission peaks at 1.47 eV. Of that relaxation, 0.31 eV is the correction for the cell's size, mostly for the ions' polarisation beyond it. The motion and its forces are only those within the cell. By the forces that set off that motion, the phonons' mean energy is 78 meV, and so the Huang–Rhys factor is 12. That makes the band 0.63 eV wide at half its height in the cold, and 0.66 eV at 300 K. The two states' parabolas cross 0.60 eV up, which is the classical barrier to capture without light. Any error in DD-RSH-CAM's gap passes into these energies. Stiff modes rule the phonons' mean energy, so the Huang–Rhys factor is a lower bound. This isn't the light of a transition within Rh's own d or f shells, which wasn't calculated. This hybrid's light, as it's calculated here, wasn't checked against measurement.", "Where Rh has a partly filled d or f shell, its levels are less sure, since its starting structures and spins come from semilocal functionals, and a hybrid too can misplace such a shell.", "The search can miss holes that are trapped on separate anions, and the hybrid was given a further start for them only where its notes say so, on one choice of atoms. So a state with several holes may lie lower than any here, by some tenths of an eV or more, which would move or add levels on the valence band's side.", "No charge more positive than +3 was calculated, though it may reach one, so a level may be missing, and the formation energy too high."]}, "run_times": ["HSE06 single point, with a search for lower states, in our DFT code, 2 runs (72 atoms): 349 to 1,517 s each on 8 vCPUs (AMD EPYC).", "HSE06 relaxation, with a search for lower states, in our DFT code, 6 runs (72 atoms): 170 to 5,669 s each on 8 vCPUs (AMD EPYC, Intel Xeon).", "HSE06 band edges of the host in our DFT code (6 atoms): 8 s on 16 vCPUs (AMD EPYC).", "HSE06 relaxation of the host's own cell in our DFT code (6 atoms): 70 s on 8 vCPUs (Intel Xeon).", "HSE06 band edges of the host in our DFT code (6 atoms): 18 s on 8 vCPUs (AMD EPYC).", "DD-RSH-CAM single point, with a search for lower states, in our DFT code, 2 runs (72 atoms): 396 to 5,196 s each on 8 vCPUs (AMD EPYC, Intel Xeon).", "DD-RSH-CAM relaxation, with a search for lower states, in our DFT code, 6 runs (72 atoms): 197 to 3,918 s each on 8 vCPUs (AMD EPYC, Intel Xeon).", "DD-RSH-CAM band edges of the host in our DFT code (6 atoms): 13 s on 16 vCPUs (AMD EPYC).", "DD-RSH-CAM relaxation of the host's own cell in our DFT code (6 atoms): 35 s on 8 vCPUs (AMD EPYC).", "DD-RSH-CAM band edges of the host in our DFT code (6 atoms): 32 s on 8 vCPUs (AMD EPYC).", "HSE06 single point of a reference in our DFT code, 2 runs (1 to 2 atoms): 18 to 37 s each on 8 vCPUs (AMD EPYC).", "r²SCAN single point, with a search for lower states, in our DFT code, 6 runs (72 atoms): 30 to 283 s each on 8 vCPUs (AMD EPYC, Intel Xeon).", "r²SCAN single point of a reference in our DFT code, 2 runs (1 to 2 atoms): 3 to 6 s each on 8 vCPUs (AMD EPYC).", "G₀W₀ of the host in our DFT code (6 atoms): 8 s on 16 vCPUs (AMD EPYC).", "G₀W₀ of a doped supercell in our DFT code (72 atoms): 86 s on 16 vCPUs (Intel Xeon)."]}